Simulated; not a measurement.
{"formula": "LiCu(SO4)(OH)", "space_group": "P2_1/m", "property": "magnetic ground state among collinear orders", "method": {"name": "r²SCAN", "program": "dft", "known_error": "On insulators without a U in our tests, it told rightly whether a magnet has a net moment or is an antiferromagnet in 124 of 135, missed measured ordered moments by 0.4 μB on average, and gave an order to 9 of 22 that really have none. Its competing phases and elements may have used any of our builds. Put on one zero, their energies agreed within 0.13 meV per atom in nine of ten, but about one magnetic run in fifty ended in another state."}, "notes": ["The moments are spins alone, and a site's is that within a sphere whose radius is about 0.4 of its atom's shortest bond.", "A label such as O2 counts that element's sites, in the structure's order."], "caution": "Some of these results are doubtful; see the notes after them.", "values": {"magnetic_order": "ferromagnetic", "kind_of_order_is_decided_in_this_method": false, "net_moment_μB_per_formula_unit": 1.0, "magnetisation_T": 0.12, "site_moments_μB": {"Cu": 0.7, "O2": 0.1, "O3": 0.06}, "list_of_orders": [{"order": "spins opposed in none of the Cu–Cu pairs at 2.84 Å, all at 4.62 Å and all at 7.64 Å", "energy_meV_per_magnetic_atom": -0.1}, {"order": "spins opposed in none of the Cu–Cu pairs at 2.84 Å, all at 4.62 Å and none at 7.64 Å", "energy_meV_per_magnetic_atom": -0.1}, {"order": "parallel spins", "energy_meV_per_magnetic_atom": 0}, {"order": "spins opposed in none of the Cu–Cu pairs at 2.84 Å, none at 4.62 Å and all at 7.64 Å", "energy_meV_per_magnetic_atom": 0.0}, {"order": "spins opposed in all of the Cu–Cu pairs at 2.84 Å, all at 4.62 Å and all at 7.64 Å", "energy_meV_per_magnetic_atom": 4.6}]}, "structure": {"cell": {"a": 4.62, "b": 5.685, "c": 7.64, "beta": 95.08}, "sites": [["Li", "2e", 0.218, 0.25, 0.3414], ["Cu", "2a", 0, 0, 0], ["H", "2e", 0.6955, 0.25, 0.1694], ["S", "2e", 0.4228, 0.25, 0.7431], ["O", "2e", 0.2191, 0.25, 0.5871], ["O", "2e", 0.2503, 0.25, 0.9069], ["O", "2e", 0.8993, 0.25, 0.1491], ["O", "4f", 0.3978, 0.5361, 0.2418]], "relaxed_in": "r²SCAN", "starting_structure": "a calculated one from the Alexandria database"}, "ground_state": {"method": "r²SCAN", "program": "dft", "energy_above_hull_meV_per_atom": 15}, "notes_on_the_results": {"notes": ["By their coarse meshes of k-points, the list's energies can be several meV off.", "The magnetic order is undecided, since the lowest states are too close to rank with confidence. One of them has opposed spins and no net moment, and the values are for another.", "No state is clearly lower than this one, of those found from 13 collinear starts. The list's distances and energies, per Cu, are from rougher runs with fewer k-points, on the structure relaxed from parallel spins. With the full k-points, and relaxed only where that promised a gain, the best other state lies 0.1 meV per Cu lower. That is so slight that parallel spins are shown by convention. In the rougher runs, an opposed order at +1.3 meV per Cu has a gap in r²SCAN that is 0.10 eV wider than parallel spins'. The list leaves out further states, from +1.3 up.", "Without a U, the gap in r²SCAN of a compound with moments on an open d shell can be several times too narrow."]}}